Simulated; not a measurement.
{"formula": "Cs4Sb2O5", "space_group": "Cm", "property": "spin–orbit splittings at the band edges", "method": {"name": "r²SCAN with spin–orbit coupling", "program": "dft", "known_error": "In our tests on 11 semiconductors with no atom heavier than tellurium, r²SCAN's split-off energies were typically 5% under the measured ones (in Carrier and Wei, arXiv:cond-mat/0403409), while its gaps are usually too narrow, and its spin splittings have had only one test against measurement (Sakano et al., arXiv:1205.3005)."}, "notes": ["The bands, and so the gap, were made self-consistent with spin–orbit coupling, with no atom moved.", "Coordinates of k are in the reciprocal axes of the conventional cell.", "The remaining notes are on the crystal's structure and ground state.", "A real form can lie above another if it is made at high pressure or temperature. DFT can also misrank two forms, as r²SCAN puts rutile above anatase, and hcp Co above bcc.", "The gap in r²SCAN+rVV10 is typically 20 to 30% too narrow, by our tests."], "caution": "The crystal's structure or ground state is in some doubt; see the notes after the results.", "structure": {"cell": {"a": 10.508, "b": 6.895, "c": 8.115, "beta": 99.52}, "sites": [["Cs", "2a", 0, 0, 0], ["Cs", "2a", 0.0089, 0, 0.5127], ["Cs", "2a", 0.3316, 0, 0.3497], ["Cs", "2a", 0.6623, 0, 0.6506], ["Sb", "2a", 0.3585, 0, 0.8399], ["Sb", "2a", 0.6562, 0, 0.1825], ["O", "2a", 0.5419, 0, 0.9602], ["O", "4b", 0.0861, 0.2854, 0.287], ["O", "4b", 0.378, 0.2131, 0.6957]], "relaxed_in": "r²SCAN+rVV10", "starting_structure": "a calculated one from the Materials Project"}, "values": {"r²SCAN_gap_without_the_coupling_eV": 3.13, "r²SCAN_gap_with_the_coupling_eV": 3.11, "valence_top_at": "Γ", "conduction_bottom_at": "near k = (0, 0.06, 0)", "valence_spin_splitting_meV": 0, "valence_spin_splitting_coefficient_α_eV_Å": "under 0.05", "conduction_spin_splitting_meV": 16, "conduction_spin_splitting_coefficient_α_eV_Å": 0.17}, "ground_state": {"method": "r²SCAN+rVV10", "program": "dft", "energy_above_hull_meV_per_atom": 11, "magnetic_order": "none"}, "notes_on_the_results": {"notes": ["Without the coupling, neither edge is a threefold level that lies clear of the other bands, so no split-off energy is given.", "Spins at the valence edge: the band's two branches lie within 1 meV of each other. Near Γ they have no splitting that is linear in k, or one with a coefficient under 0.05 eV Å. The fit gives about 0.037, which is too small to be resolved here.", "Spins at the conduction edge: the band's two branches lie 16 meV apart. The edge lies 0.051 Å⁻¹ from Γ, where time reversal makes them meet, and 4.1 meV lower than the band there. Near Γ they part by 2αk, with a linear coefficient α of 0.17 eV Å along [0 1 0], 0.09 roughly along [2 0 3], and next to nothing at right angles to both. The spins mix Rashba's pattern with Dresselhaus's. Their component along any one axis makes up at most 79% of their squared length, with each direction of k weighted by its splitting squared. Rashba's pattern makes up 58% of the spins' squared length, with the same weights.", "The remaining notes are on the crystal's structure and ground state.", "The crystal lies 11 meV per atom above another structure of this formula, one built by analogy with a form of Rb₄Sb₂O₅, in space group Pnma."]}, "run_times": {"this_property": ["r²SCAN single point, 2 runs (11 atoms): 10 s (36 k-points) and 24 s (144 k-points) on 4 vCPUs (AMD EPYC).", "r²SCAN single point with band energies (11 atoms, 36 k-points, bands at 77 k-points): 11 s on 16 vCPUs (AMD EPYC).", "r²SCAN single point with band energies (11 atoms, 36 k-points, bands at 5 k-points): 10 s on 4 vCPUs (AMD EPYC).", "r²SCAN+SOC single point with band energies (11 atoms, 36 k-points, with a search for the band edges over many further k-points): 49 s on 16 vCPUs (AMD EPYC).", "Together these used 19 vCPU-minutes."]}}